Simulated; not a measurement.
{"formula": "LaScAu4", "space_group": "P4/mmm", "property": "orbital make-up of the electronic states", "method": {"name": "r²SCAN, with Löwdin's projections of the states", "program": "our DFT code", "known_error": "In our tests on 61 crystals, our DFT code and VASP agreed within 0.05 eV on a centre and 1 point on a share nine times in ten, but another choice of orbitals often changes a share by 10 to 60% of itself, and typically moves a centre by 0.1 eV, or by 0.3 for an early metal's d and 0.7 for a metal's p."}, "notes": ["Our DFT code projects the states on free atoms' orbitals, made orthogonal by Löwdin's method, and our own script averages over energy, so counts and shares are approximate.", "A shell's centre is the mean energy of the middle 80% of its filled states, over all its element's atoms, and its marks are the means around their 10% and 90% points. Its count includes its share of the bonds, so a formally empty shell has one too.", "Energies are from the Fermi level, and states are counted down to −12 eV, or −17 for La 5d and Sc 3d. A shell may have gaps between its marks, so its centre is a mean and needn't be a level. Weight in a distant band can pull a mark far out, and the centre too.", "Densities of states are of both spins, and are converged to about 5%, except beside narrow peaks and in dips. Those at the Fermi level are averaged over about 0.1 eV, so beside a steep edge they take in its tail.", "The rest of the states lies in shells that aren't named, such as most elements' outer s, or in no orbital, as between the atoms. Most metals' empty p shells aren't projected on, so their neighbours' counts and shares take in part of that weight.", "The d shells of La and Sc are wide enough to take in part of the neighbours' states, so their weight in the filled states and at the Fermi level can be too high.", "The f shell of La is empty in the free atom, so its count is mixed in from other states, and its weight in the filled states and at the Fermi level depends much on the projection.", "These states are calculated without spin–orbit coupling, which would split Au 5d."], "values": {"filled_shells": {"La 5d": {"electrons_per_atom": 2.4, "centre_eV": -2.84, "lower_mark_eV": -6.0, "upper_mark_eV": -0.4}, "La 4f": {"electrons_per_atom": 0.2, "centre_eV": -2.6, "lower_mark_eV": -5.6, "upper_mark_eV": -0.2}, "Sc 3d": {"electrons_per_atom": 1.8, "centre_eV": -2.7, "lower_mark_eV": -6.0, "upper_mark_eV": -0.3}, "Au 5d": {"electrons_per_atom": 9.6, "centre_eV": -4.79, "lower_mark_eV": -6.0, "upper_mark_eV": -3.5}}, "states_at_the_fermi_level_per_eV_per_atom": 0.45, "mean_states_per_eV_per_atom_in_ranges_from_the_fermi_level": {"−1.5 to 0 eV": 0.36, "−0.3 to 0 eV": 0.44, "0 to 0.3 eV": 0.46, "0 to 1.5 eV": 0.64}, "shares_at_the_fermi_level_percent": {"Sc 3d": 27, "La 5d": 24, "Au 5d": 6, "La 4f": 4, "the rest": 39}, "states_at_the_fermi_level_per_eV_per_atom_of_its_element": {"La 5d": 0.65, "La 4f": 0.12, "Sc 3d": 0.73, "Au 5d": 0.042}}, "structure": {"cell": {"a": 3.686, "c": 9.263}, "sites": [["La", "1a", 0, 0, 0], ["Sc", "1d", 0.5, 0.5, 0.5], ["Au", "2g", 0, 0, 0.3483], ["Au", "2h", 0.5, 0.5, 0.1911]], "relaxed_in": "r²SCAN", "starting_structure": "a calculated one from the Alexandria database"}, "ground_state": {"method": "r²SCAN", "program": "our DFT code", "energy_above_hull_meV_per_atom": 87, "magnetic_order": "none"}, "notes_on_the_results": {"notes": ["Within 1.5 eV of the Fermi level the density of states, per eV and atom and averaged over about 0.1 eV, is highest (1.30) at the upper end of that range. Within 1.5 eV of the Fermi level it is lowest (0.28) at −1.05 eV."]}, "run_times": {"this_property": ["Our DFT code, r²SCAN single point with density of states (6 atoms, 400 k-points, 2,268-point k-mesh for the density of states): 28 s on 4 vCPUs (AMD EPYC)."]}}